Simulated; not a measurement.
{"series": "Ions by the loss of O from MoO2Clₙ, in the gas", "what_changes": "the number of Cl ligands, n", "about": "These values are gathered from the members' own records, and the series may have further members that aren't given here. A pair of members is compared in the methods that have both. The methods disagree on it if two put it in opposite orders, each by more than any stated margin, and it's otherwise too close to tell if one is within that margin. Signs are counted likewise. A percentage is null where the mean size is within the margin. Agreement between methods doesn't show that they're right.", "quantities": [{"quantity": "the threshold at 0 K of dissociative attachment, with the electron on what is lost, in eV", "methods_and_checks": ["A threshold is the least energy that an electron has to bring for the parts at rest, with no barrier or resonance calculated, and a negative one means that the step gives out energy. Single points in PySCF, in a triple-zeta basis with diffuse functions (quadruple zeta for CCSD(T)), on ωB97X-D3(BJ) structures, with a shared spin–orbit shift and, unless the value is vertical, zero-point energy. A member may never have been made. Each ion has the lowest form that any start reached. Other isomers weren't searched for, and may lie lower. Thresholds of attachment aren't checked against measurements."], "members": [{"member": "e⁻ + MoO2 → MoO + O⁻", "note": "CCSD(T) is unsure, since its triples move it by 0.61 eV for this value.", "ωB97M-V": 4.78, "PBE0-D3(BJ)": 4.79, "r²SCAN-D4": 5.06, "B2GP-PLYP-D3(BJ)": 5.27, "CCSD(T)": 5.08}, {"member": "e⁻ + MoO2Cl → MoOCl + O⁻", "note": "ωB97M-V is 0.35 eV from CCSD(T) for this value, so the main value is unsure. CCSD(T) is unsure, since its triples move it by 0.61 eV for this value.", "ωB97M-V": 4.58, "PBE0-D3(BJ)": 4.65, "r²SCAN-D4": 4.98, "B2GP-PLYP-D3(BJ)": 5.11, "CCSD(T)": 4.93}, {"member": "e⁻ + MoO2Cl2 → MoOCl2 + O⁻", "note": "ωB97M-V is 0.50 eV from CCSD(T) for this value, so the main value is unsure. CCSD(T) is unsure, since its triples move it by 0.69 eV for this value.", "ωB97M-V": 4.28, "PBE0-D3(BJ)": 4.49, "r²SCAN-D4": 4.91, "B2GP-PLYP-D3(BJ)": 5.03, "CCSD(T)": 4.78}], "agreement": {"margin": 0.05, "all methods": {"on_each_member's_sign": {"agree": 3, "disagree": 0}, "on_each_pair's_order": {"agree": 3, "disagree": 0}}, "PBE0-D3(BJ) against ωB97M-V": {"on_each_member's_sign": {"agree": 3, "disagree": 0}, "on_each_pair's_order": {"agree": 3, "disagree": 0}, "mean_difference": 0.0967, "mean_absolute_difference_as_percent_of_the_mean_size": 2.1, "mean_absolute_difference_in_changes_between_members_as_percent_of_their_mean_size": 40.0}, "r²SCAN-D4 against ωB97M-V": {"on_each_member's_sign": {"agree": 3, "disagree": 0}, "on_each_pair's_order": {"agree": 3, "disagree": 0}, "mean_difference": 0.437, "mean_absolute_difference_as_percent_of_the_mean_size": 9.6, "mean_absolute_difference_in_changes_between_members_as_percent_of_their_mean_size": 70.0}, "B2GP-PLYP-D3(BJ) against ωB97M-V": {"on_each_member's_sign": {"agree": 3, "disagree": 0}, "on_each_pair's_order": {"agree": 3, "disagree": 0}, "mean_difference": 0.59, "mean_absolute_difference_as_percent_of_the_mean_size": 13.0, "mean_absolute_difference_in_changes_between_members_as_percent_of_their_mean_size": 52.0}, "CCSD(T) against ωB97M-V": {"on_each_member's_sign": {"agree": 3, "disagree": 0}, "on_each_pair's_order": {"agree": 3, "disagree": 0}, "mean_difference": 0.383, "mean_absolute_difference_as_percent_of_the_mean_size": 8.4, "mean_absolute_difference_in_changes_between_members_as_percent_of_their_mean_size": 40.0}}}, {"quantity": "the threshold at 0 K of dissociative ionisation, in eV", "methods_and_checks": ["A threshold is the least energy that an electron has to bring for the parts at rest, with no barrier or resonance calculated, and a negative one means that the step gives out energy. Single points in PySCF, in a triple-zeta basis with diffuse functions (quadruple zeta for CCSD(T)), on ωB97X-D3(BJ) structures, with a shared spin–orbit shift and, unless the value is vertical, zero-point energy. A member may never have been made. Each ion has the lowest form that any start reached. Other isomers weren't searched for, and may lie lower. The check that follows covers only the members that are marked as within it. On 16 measured thresholds of dissociative ionisation (of halomethanes, three hydrides and three carbonyls), ωB97M-V is off by a mean of 0.25 eV (2.1%), which passes the limit of 3% that was set beforehand, as do its trends."], "members": [{"member": "e⁻ + MoO2 → MoO⁺ + O + 2 e⁻", "note": "The methods disagree on the spin of MoO⁺: the doublet is lower in ωB97M-V, by up to 0.10 eV. The relaxed MoO⁺ is taken as the quartet in every method. CCSD(T) is unsure, since its triples move it by 0.70 eV for this value.", "ωB97M-V": 13.79, "PBE0-D3(BJ)": 13.79, "r²SCAN-D4": 14.23, "B2GP-PLYP-D3(BJ)": 14.04, "CCSD(T)": 13.89}, {"member": "e⁻ + MoO2Cl → MoOCl⁺ + O + 2 e⁻", "note": "ωB97M-V is 0.36 eV from CCSD(T) for this value, so the main value is unsure. CCSD(T) is unsure, since its triples move it by 0.65 eV for this value.", "ωB97M-V": 14.31, "PBE0-D3(BJ)": 14.35, "r²SCAN-D4": 14.83, "B2GP-PLYP-D3(BJ)": 14.7, "CCSD(T)": 14.67}, {"member": "e⁻ + MoO2Cl2 → MoOCl2⁺ + O + 2 e⁻", "ωB97M-V": 15.09, "PBE0-D3(BJ)": 15.06, "r²SCAN-D4": 15.37, "B2GP-PLYP-D3(BJ)": 15.42, "CCSD(T)": 15.37}], "agreement": {"margin": 0.05, "all methods": {"on_each_member's_sign": {"agree": 3, "disagree": 0}, "on_each_pair's_order": {"agree": 3, "disagree": 0}}, "PBE0-D3(BJ) against ωB97M-V": {"on_each_member's_sign": {"agree": 3, "disagree": 0}, "on_each_pair's_order": {"agree": 3, "disagree": 0}, "mean_difference": 0.00333, "mean_absolute_difference_as_percent_of_the_mean_size": 0.2, "mean_absolute_difference_in_changes_between_members_as_percent_of_their_mean_size": 5.4}, "r²SCAN-D4 against ωB97M-V": {"on_each_member's_sign": {"agree": 3, "disagree": 0}, "on_each_pair's_order": {"agree": 3, "disagree": 0}, "mean_difference": 0.413, "mean_absolute_difference_as_percent_of_the_mean_size": 2.9, "mean_absolute_difference_in_changes_between_members_as_percent_of_their_mean_size": 18.5}, "B2GP-PLYP-D3(BJ) against ωB97M-V": {"on_each_member's_sign": {"agree": 3, "disagree": 0}, "on_each_pair's_order": {"agree": 3, "disagree": 0}, "mean_difference": 0.323, "mean_absolute_difference_as_percent_of_the_mean_size": 2.2, "mean_absolute_difference_in_changes_between_members_as_percent_of_their_mean_size": 10.8}, "CCSD(T) against ωB97M-V": {"on_each_member's_sign": {"agree": 3, "disagree": 0}, "on_each_pair's_order": {"agree": 3, "disagree": 0}, "mean_difference": 0.247, "mean_absolute_difference_as_percent_of_the_mean_size": 1.7, "mean_absolute_difference_in_changes_between_members_as_percent_of_their_mean_size": 20.0}}}, {"quantity": "the threshold at 0 K of dissociative attachment, with the electron on what remains, in eV", "methods_and_checks": ["A threshold is the least energy that an electron has to bring for the parts at rest, with no barrier or resonance calculated, and a negative one means that the step gives out energy. Single points in PySCF, in a triple-zeta basis with diffuse functions (quadruple zeta for CCSD(T)), on ωB97X-D3(BJ) structures, with a shared spin–orbit shift and, unless the value is vertical, zero-point energy. A member may never have been made. Each ion has the lowest form that any start reached. Other isomers weren't searched for, and may lie lower. Thresholds of attachment aren't checked against measurements."], "members": [{"member": "e⁻ + MoO2 → MoO⁻ + O", "note": "The methods disagree on the spin of MoO⁻: the sextet is lower in PBE0-D3(BJ) and r²SCAN-D4, by up to 0.23 eV. The relaxed MoO⁻ is taken as the quartet in every method.", "ωB97M-V": 5.07, "PBE0-D3(BJ)": 5.24, "r²SCAN-D4": 5.67, "B2GP-PLYP-D3(BJ)": 5.59, "CCSD(T)": 5.24}, {"member": "e⁻ + MoO2Cl → MoOCl⁻ + O", "note": "The methods disagree on the spin of MoOCl⁻: the quintet is lower in PBE0-D3(BJ) and r²SCAN-D4, by up to 0.12 eV. The relaxed MoOCl⁻ is taken as the triplet in every method. CCSD(T) is unsure, since its triples move it by 0.63 eV for this value.", "ωB97M-V": 4.52, "PBE0-D3(BJ)": 4.73, "r²SCAN-D4": 5.2, "B2GP-PLYP-D3(BJ)": 5.04, "CCSD(T)": 4.82}, {"member": "e⁻ + MoO2Cl2 → MoOCl2⁻ + O", "note": "ωB97M-V is 0.48 eV from CCSD(T) for this value, so the main value is unsure. CCSD(T) is unsure, since its triples move it by 0.83 eV for this value.", "ωB97M-V": 3.54, "PBE0-D3(BJ)": 3.89, "r²SCAN-D4": 4.49, "B2GP-PLYP-D3(BJ)": 4.33, "CCSD(T)": 4.02}], "agreement": {"margin": 0.05, "all methods": {"on_each_member's_sign": {"agree": 3, "disagree": 0}, "on_each_pair's_order": {"agree": 3, "disagree": 0}}, "PBE0-D3(BJ) against ωB97M-V": {"on_each_member's_sign": {"agree": 3, "disagree": 0}, "on_each_pair's_order": {"agree": 3, "disagree": 0}, "mean_difference": 0.243, "mean_absolute_difference_as_percent_of_the_mean_size": 5.6, "mean_absolute_difference_in_changes_between_members_as_percent_of_their_mean_size": 11.8}, "r²SCAN-D4 against ωB97M-V": {"on_each_member's_sign": {"agree": 3, "disagree": 0}, "on_each_pair's_order": {"agree": 3, "disagree": 0}, "mean_difference": 0.743, "mean_absolute_difference_as_percent_of_the_mean_size": 17.0, "mean_absolute_difference_in_changes_between_members_as_percent_of_their_mean_size": 22.9}, "B2GP-PLYP-D3(BJ) against ωB97M-V": {"on_each_member's_sign": {"agree": 3, "disagree": 0}, "on_each_pair's_order": {"agree": 3, "disagree": 0}, "mean_difference": 0.61, "mean_absolute_difference_as_percent_of_the_mean_size": 13.9, "mean_absolute_difference_in_changes_between_members_as_percent_of_their_mean_size": 17.6}, "CCSD(T) against ωB97M-V": {"on_each_member's_sign": {"agree": 3, "disagree": 0}, "on_each_pair's_order": {"agree": 3, "disagree": 0}, "mean_difference": 0.317, "mean_absolute_difference_as_percent_of_the_mean_size": 7.2, "mean_absolute_difference_in_changes_between_members_as_percent_of_their_mean_size": 20.3}}}]}